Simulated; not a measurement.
{"formula": "Cd7ZnTe8", "space_group": "F-43m", "property": "spin–orbit splittings at the band edges", "method": {"name": "r²SCAN with spin–orbit coupling", "program": "dft", "known_error": "In our tests on 11 semiconductors with no atom heavier than tellurium, r²SCAN's split-off energies were typically 5% under the measured ones (in Carrier and Wei, arXiv:cond-mat/0403409), while its gaps are usually too narrow, and its spin splittings have had only one test against measurement (Sakano et al., arXiv:1205.3005)."}, "notes": ["The bands, and so the gap, were made self-consistent with spin–orbit coupling, with no atom moved.", "The remaining notes are on the crystal's structure and ground state.", "Without spin–orbit coupling, a narrow gap in r²SCAN+rVV10 of a compound of Sb, Te, Hg or Tl can be too wide as well as too narrow.", "With spin–orbit coupling a gap in r²SCAN+rVV10 is usually too narrow, so it needn't be nearer the real one than the gap without."], "caution": "Some of these results are doubtful; see the notes after them.", "structure": {"cell": {"a": 12.924}, "sites": [["Cd", "4a", 0, 0, 0], ["Cd", "24g", 0.0015, 0.25, 0.25], ["Zn", "4b", 0.5, 0.5, 0.5], ["Te", "16e", 0.3804, 0.3804, 0.3804], ["Te", "16e", 0.8749, 0.8749, 0.8749]], "relaxed_in": "r²SCAN+rVV10", "starting_structure": "an ordered model of a disordered alloy, made by putting other elements into a structure from the Materials Project or the Crystallography Open Database and relaxing it with the learned potential PET-OMat"}, "values": {"r²SCAN_gap_without_the_coupling_eV": 1.23, "r²SCAN_gap_with_the_coupling_eV": 0.97, "valence_top_at": "Γ", "conduction_bottom_at": "Γ", "valence_spin_splitting_meV": 0, "conduction_spin_splitting_meV": 0, "conduction_spin_splitting_coefficient_α_eV_Å": "under 0.05"}, "ground_state": {"method": "r²SCAN+rVV10", "program": "dft", "energy_above_hull_meV_per_atom": 7, "magnetic_order": "none"}, "notes_on_the_results": {"notes": ["Without the coupling, the valence edge at Γ is a threefold level. With it, the second pair of levels there lies under 1 meV lower than the first, and the third 760 meV lower. The closest fit to one threefold level has a split-off energy of 760 meV. That doesn't count as a value, since without the coupling another level lies 709 meV lower, and the coupling here may be strong enough to mingle the two.", "Without the coupling, the conduction edge isn't a threefold level that lies clear of the other bands, so it gets no split-off energy.", "Spins at the valence edge: the band's two branches lie within 1 meV of each other. At Γ the level is fourfold, or nearly, so no one linear coefficient describes it.", "Spins at the conduction edge: the band's two branches lie within 1 meV of each other. Near Γ they have no splitting that is linear in k, or one with a coefficient under 0.05 eV Å.", "The remaining notes are on the crystal's structure and ground state.", "The ground state's band edges weren't searched for again with spin–orbit coupling, so its gap with that may be too wide."]}, "run_times": {"this_property": ["r²SCAN single point, 2 runs (16 atoms): 9 s (16 k-points) and 15 s (4×4×4 k-mesh) on 4 vCPUs (AMD EPYC).", "r²SCAN single point with band energies, 2 runs (16 atoms, 16 k-points): 8 s (bands at 2 k-points) and 26 s (bands at 22 k-points) on 4 vCPUs (AMD EPYC).", "r²SCAN+SOC single point with band energies (16 atoms, 16 k-points, with a search for the band edges over many further k-points): 77 s on 16 vCPUs (AMD EPYC).", "Together these used 24 vCPU-minutes."]}}